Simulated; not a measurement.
{"formula": "VAu2", "space_group": "C2/m", "property": "relaxed structure and ground state", "method": {"name": "B3LYP", "program": "dft", "in_general": "The crystal is relaxed with density functional theory in a plane-wave PAW code, using B3LYP, a hybrid functional that was fitted to molecules, with a fifth of exact exchange, with spin. DFT starts from a learned potential's guess (PET-MAD or PET-OMat) where that lies near the starting structure, and from the starting structure too where the guess goes far. A few collinear magnetic orders are tried wherever a moment survives, and the relaxation keeps the starting symmetry unless such an order lowers it. All this is at 0 K, for perfectly ordered crystals, without zero-point energy, spin–orbit coupling, a Hubbard U or long-range dispersion forces. Here r²SCAN relaxes each crystal first and searches its magnetic orders. B3LYP then relaxes it again on a coarser k-mesh, and its energy is corrected to the usual mesh by the change that r²SCAN shows between the two. In HSE06, where we tested it, that leaves an error of about 2 meV per atom in an insulator, and up to 20 in a metal. Where both functionals give a crystal no moments and a gap of over 0.15 eV, and r²SCAN shows that the coarser mesh displaces its structure, that is corrected in the same way.", "caveats": ["In a magnetic alloy or element, B3LYP has several states of the d orbitals, and one of lower symmetry may lie below this one. In our tests in HSE06 one did in four of eight such metals, by 0.04 to 0.21 eV per atom. Opposed spins can themselves lower the symmetry and reach such a state, so the difference between the two orders may be off by as much.", "It is sometimes given in Amm2, a subgroup of this structure's Cmcm."]}, "notes": ["In a magnetic alloy or element, B3LYP has several states of the d orbitals, and one of lower symmetry may lie below this one. In our tests in HSE06 one did in four of eight such metals, by 0.04 to 0.21 eV per atom. Opposed spins can themselves lower the symmetry and reach such a state, so the difference between the two orders may be off by as much.", "B3LYP began from r²SCAN's result, and ran on a coarser k-mesh. Its energy is corrected to the usual mesh by the change that r²SCAN shows between the two, which in a metal leaves it uncertain by 5 to 20 meV per atom."], "structure": {"cell": {"a": 9.485, "b": 3.633, "c": 3.361, "beta": 110.29}, "sites": [["V", "2a", 0, 0, 0], ["Au", "4i", 0.34, 0, 0.339]], "relaxed_in": "B3LYP", "starting_structure": "a measured one from the Crystallography Open Database", "before_relaxation": {"space_group": "Cmcm", "cell": {"a": 8.482, "b": 4.81, "c": 4.684}, "sites": [["V", "4c", 0, 0.22, 0.25], ["Au", "8g", 0.17, 0.72, 0.25]]}}, "values": {"volume_Å3_per_atom": 18.11, "density_g_per_cm3": 13.6, "band_gap_eV": 0.0, "magnetic_order": "antiferromagnetic", "net_spin_moment_μB_per_formula_unit": 0.0, "largest_atomic_spin_moment_μB": 2.49}, "measured": ["Measured at an unlisted temperature, in space group Cmcm: a = 8.482 Å, b = 4.810 Å and c = 4.684 Å (Zeitschrift für Metallkunde 53, 433, 1962; COD 1510476). The relaxed volume is 13.7% larger. The relaxed crystal has another symmetry than the measured one: its cell's shape differs by strains of up to 4.4%, and its atoms are displaced by up to 0.17 Å. The measured crystal has twice as many atoms in its primitive cell."], "notes_on_the_results": {"notes": ["Relaxed VAu₂: space group C2/m, which is within 0.1 Å of space group Immm, 3 atoms in the primitive cell, 18.11 Å³ per atom, 13.60 g/cm³", "The crystal began in space group Cmcm with 6 atoms in the primitive cell, and lost some of that symmetry.", "Neighbours: V has 10 Au (4 at 2.85, 4 at 2.86 and 2 at 3.02 Å) and 2 V at 3.36 Å. Au has 5 V (2 at 2.85, 2 at 2.86 and 1 at 3.02 Å) and 7 Au (5 at 2.85 to 2.95 and 2 at 3.36 Å).", "DFT ends in this structure both from the starting structure and from a learned potential's guess.", "Formation energy: −0.297 eV per atom, from bcc V (space group Im-3m) and fcc Au (space group Fm-3m).", "Magnetism: antiferromagnetic, with no net moment. Spins are opposed in all of the V–V pairs at 3.36 Å and in none at 3.63 Å. The moments within atomic spheres, whose radii are about 0.4 of each atom's shortest bond and so grow with it, are V ±2.49 μB. r²SCAN searched the magnetic orders from ten collinear starts, and its best with opposed spins was then relaxed in B3LYP, as were parallel spins. In B3LYP it lies 83 meV per V below them, give or take 60 on these k-meshes. In r²SCAN itself, the best order with opposed spins lies 125 meV per V below parallel spins.", "r²SCAN had relaxed the crystal to 16.69 Å³ per atom.", "Band gap (B3LYP): none, so it is a metal."]}, "run_times": {"this_calculation": ["r²SCAN single point, 12 runs: from 12 s (6 atoms, 192 k-points, spin-polarised) to 45 s (12 atoms, 150 k-points, spin-polarised, light settings) on 4 vCPUs, summing to 4.9 min.", "r²SCAN single point, 8 runs (spin-polarised): from 7 s (12 atoms, 96 k-points) to 25 s (12 atoms, 432 k-points) on 16 vCPUs, summing to 2.1 min.", "r²SCAN relaxation, 8 runs (spin-polarised): from 11 s (6 atoms, 448 k-points, 4 steps) to 92 s (12 atoms, 480 k-points, 5 steps) on 16 vCPUs, summing to 5.0 min.", "r²SCAN relaxation (6 atoms, 144 k-points, spin-polarised, 4 steps): 38 s on 4 vCPUs (Intel Xeon).", "B3LYP single point, 2 runs (12 atoms, 96 k-points, spin-polarised): 19 to 22 min each on 32 vCPUs (Intel Xeon).", "B3LYP single point, 2 runs (6 atoms, 192 k-points, spin-polarised): 3.0 to 6.2 min each on 16 vCPUs.", "B3LYP relaxation (12 atoms, 96 k-points, spin-polarised, 8 steps): 69 min on 32 vCPUs (Intel Xeon).", "B3LYP relaxation (6 atoms, 192 k-points, spin-polarised, 6 steps): 25 min on 16 vCPUs (Intel Xeon).", "Together these used 70 vCPU-hours."]}}